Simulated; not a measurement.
{"formula": "Ce6Si4S17", "space_group": "P-1", "property": "a calculation that gave no result", "of": "relaxed structure and ground state", "method": {"name": "MS2", "program": "VASP 6.6.1", "in_general": "The crystal is relaxed with density functional theory in VASP, a plane-wave PAW code, using MS2, a meta-GGA functional, with spin. DFT starts from a learned potential's guess (PET-MAD or PET-OMat) where that lies near the starting structure, and from the starting structure too where the guess goes far. A few collinear magnetic orders are tried wherever a moment survives, and the relaxation keeps the starting symmetry unless such an order lowers it. All this is at 0 K, for perfectly ordered crystals, without zero-point energy, spin–orbit coupling, a Hubbard U or long-range dispersion forces. VASP gives the energies, forces and stresses, and our own optimiser moves the atoms and the cell, with the stress corrected for the finite cutoff. In our tests, runs on one structure settled in states up to 0.17 eV per atom apart, and volumes were up to 8% too small."}, "notes": ["Its times may leave out other runs that it had begun."], "structure": {"relaxed_in": null, "starting_structure": "a measured one from the Crystallography Open Database", "before_relaxation": {"space_group": "P-1", "cell": {"a": 8.958, "b": 10.002, "c": 14.265, "alpha": 82.19, "beta": 86.89, "gamma": 89.51}, "sites": [["Ce", "2i", 0.0225, 0.2687, 0.4591], ["Ce", "2i", 0.0816, 0.5789, 0.1666], ["Ce", "2i", 0.1061, 0.8846, 0.8183], ["Ce", "2i", 0.3303, 0.9135, 0.3421], ["Ce", "2i", 0.372, 0.569, 0.6733], ["Ce", "2i", 0.4467, 0.2395, 0.0006], ["Si", "2i", 0.2311, 0.9382, 0.0987], ["Si", "2i", 0.25, 0, 0.5846], ["Si", "2i", 0.2513, 0.559, 0.9227], ["Si", "2i", 0.2735, 0.5567, 0.3949], ["S", "2i", 0.0097, 0.8719, 0.1133], ["S", "2i", 0.0137, 0.9964, 0.6229], ["S", "2i", 0.0422, 0.6473, 0.9524], ["S", "2i", 0.0718, 0.6453, 0.721], ["S", "2i", 0.1059, 0.7, 0.346], ["S", "2i", 0.1841, 0.4821, 0.5327], ["S", "2i", 0.2477, 0.1134, 0.1681], ["S", "2i", 0.2585, 0.3851, 0.8502], ["S", "2i", 0.2946, 0.8095, 0.5402], ["S", "2i", 0.2972, 0.4107, 0.3047], ["S", "2i", 0.3117, 0.1351, 0.4627], ["S", "2i", 0.3215, 0.9808, 0.9572], ["S", "2i", 0.3407, 0.5015, 0.0567], ["S", "2i", 0.3555, 0.0297, 0.7074], ["S", "2i", 0.3674, 0.7844, 0.1666], ["S", "2i", 0.3855, 0.7114, 0.8395], ["S", "2i", 0.4818, 0.652, 0.3981]]}}, "notes_on_the_results": {"notes": ["The electrons did not reach self-consistency."]}, "run_times": {"this_calculation": ["The learned potential PET-MAD, first guess at the structure, which DFT may not use (54 atoms): 14 s on 4 vCPUs (Intel Xeon).", "VASP, MS2 single point, with its SCF unconverged, 2 runs (54 atoms, 4 k-points, spin-polarised, light settings): 4.6 to 5.5 h each on 16 vCPUs (AMD EPYC).", "VASP, check of an input that wasn't run, unfinished: 3 s on 16 vCPUs (AMD EPYC).", "Together these used 161 vCPU-hours."]}}